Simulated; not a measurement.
{"formula": "Ag3SbSe2S2", "space_group": "C2", "property": "point defect", "of": {"defect": "interstitial H"}, "method": {"name": "HSE06 supercell at one k-point, with the atoms held where r²SCAN+rVV10 left them after a search in PBEsol, and corrected for its size", "program": "VASP 6.6.1, with our DFT code for the band gap and the permittivities, our DFT code for the step to the valence-band top, and pydefect 0.10.1 for the correction", "known_error": "This sort of defect wasn't checked systematically, but donors' levels deeper than 0.1 eV were 0.3 eV from measured ones on average, and anion vacancies' 0.5 eV. Any check of this hybrid's levels against measurement, here or in the notes, used r²SCAN's step from the supercell's highest filled level to the valence-band top. None was repeated with the hybrid's own step, which is used here. That step is calculated in our DFT code, and is taken to be the same in VASP."}, "notes": ["Charges from +1 to −1 were calculated, in a supercell of 48 atoms whose images lie 10.7 Å apart. There, at one mean-value k-point, away from Γ, VASP relaxed twelve defect structures with PBEsol, and then, with r²SCAN+rVV10, the best at each charge that the defect held. A relaxation stops, often at its first step in the second functional, once it is predicted to gain under 4 meV more in the first or 8 meV in the second, and that gain is counted. One that runs out of steps may have up to 50 meV left. The size correction (after Kumagai and Oba) uses a static permittivity of 10.7 to 14.6 by axis.", "Only its likeliest places were calculated, so a lower one may have been missed. Only the nearest neighbours are listed, so longer bonds may be left out.", "The remaining notes are on the crystal's structure and ground state.", "r²SCAN+rVV10 puts Cu's and Ag's filled d levels too high, so such a compound's gap is typically 0.6 to 1.1 eV too narrow, and can close."], "caution": "Some of these results are doubtful; see the notes after them.", "structure": {"cell": {"a": 12.639, "b": 5.698, "c": 6.149, "beta": 118.61}, "sites": [["Ag", "2a", 0, 0, 0], ["Ag", "4c", 0.2191, 0.3434, 0.2694], ["Sb", "2b", 0, 0.4438, 0.5], ["Se", "4c", 0.1435, 0.169, 0.8354], ["S", "4c", 0.1099, 0.6717, 0.3511]], "relaxed_in": "r²SCAN+rVV10", "starting_structure": "a calculated one from the Open Quantum Materials Database"}, "values": {"host_band_gap_eV": 1.08, "stable_charges": [1, -1], "further_charges_may_be_stable": true, "transition_levels": [{"charges": "+1/-1", "above_valence_band_eV": 1.03, "below_conduction_band_eV": 0.05}]}, "ground_state": {"method": "r²SCAN+rVV10", "program": "our DFT code", "energy_above_hull_meV_per_atom": 42, "magnetic_order": "none"}, "notes_on_the_results": {"notes": ["VASP then ran HSE06 on four of the defect's structures and on the perfect cell, with the atoms held. Those are the states that were stable in r²SCAN or might become so, and the hybrid hasn't tested any other charge. The valence-band top is the perfect cell's highest level, moved by HSE06's own step from its k-point to the true top, and the gap of 1.1 eV is HSE06's by our DFT code. These values leave out spin–orbit coupling, which hardly changes the ground state's gap. The step from the perfect cell's highest filled level to the valence-band top is 0.35 eV, by two HSE06 runs in our DFT code on r²SCAN+rVV10's structures: the perfect supercell at its one k-point, and the crystal's own cell on a k-mesh. Having only one k-point shifts that level, usually downwards through the exact exchange, and counting the step from it cancels that error.", "As the Fermi level rises through the gap, the defect's charge goes from +1 to −1. (+1/−1) lies 1.03 eV above the valence-band top and 0.05 eV below the conduction-band bottom. It takes more than one electron at once, but there the charge 0 lies 0.04 eV higher by a hydrogen-like estimate, so near that a negative U isn't shown.", "Counting from the valence-band top, the study from r²SCAN+rVV10's energies, in the same gap, has (+1/0) at 0.89 eV; (0/−1) at 0.91 eV.", "At a charge of +1, it has 1 S at 1.36 Å, and one Ag atom has moved 0.7 Å away from it. At a charge of −1, it has 1 S at 1.36 Å, and one S atom has moved 0.9 Å off its site.", "In r²SCAN+rVV10 the lowest state at a charge of −1 came from the proton's own structure, and lies 0.26 eV below the best from the other starting structures. From +1 to that state the H stays bonded to S, and one Sb–S bond lengthens from 2.48 to 2.85 Å.", "A charge of 0 came out stable in r²SCAN, and here its energy is only an estimate, so the level that skips it may be false.", "The level (+1/−1) lies so near the conduction-band bottom that the charge −1 may not be stable.", "The remaining notes are on the crystal's structure and ground state.", "The crystal's relaxation moved far from the starting structure."]}, "run_times": {"this_property": ["Our DFT code, r²SCAN single point, 2 runs (8 atoms): 22 s (200 k-points) and 46 s (48 k-points) on 4 vCPUs.", "Our DFT code, r²SCAN single point with band energies (8 atoms, 120 k-points, bands at 172 k-points): 19 s on 16 vCPUs (AMD EPYC).", "Our DFT code, r²SCAN single point with band energies (8 atoms, 120 k-points, bands at 5 k-points): 25 s on 4 vCPUs (AMD EPYC).", "Our DFT code, HSE06 single point with band energies (8 atoms, 75 k-points, bands at 2 k-points): 96 s on 16 vCPUs (AMD EPYC).", "Our DFT code, r²SCAN single point with band energies (8 atoms, 5×5×5 k-mesh, bands at 4 k-points): 16 s on 4 vCPUs (AMD EPYC).", "Our DFT code, r²SCAN DFPT Γ-point phonons, permittivity and Born charges with their ground state (8 atoms, 200 k-points, further k-points of its own for the field's response): 2.3 min on 16 vCPUs (AMD EPYC).", "pydefect, finite-size charge corrections, 19 runs: 2 to 4 s each on 4 vCPUs (AMD EPYC), summing to 48 s.", "Our DFT code, HSE06 single point of the perfect supercell for the step to the valence-band top (48 atoms, 1 k-point): 13 s on 16 vCPUs (Intel Xeon).", "Our DFT code, HSE06 single point with band edges for the step to the valence-band top (8 atoms, 125 k-points): 15 s on 16 vCPUs (Intel Xeon).", "Its runs, timed or not, include those on the perfect crystal, and the semilocal search for the defect's structures."]}}